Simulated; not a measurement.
{"formula": "Rb2PtBr3Cl", "space_group": "Amm2", "property": "band gap", "method": {"name": "HSE06, without phonons or spin–orbit coupling, but for the values that name the coupling", "program": "dft", "known_error": "We have no test on such crystals, and in our tests on nine compounds of Pd, Pt or Ir without moments, none an oxide, fluoride or chloride, HSE06 missed the measured gap by 0.3 eV on average, either way."}, "notes": ["If this gap lies between the filled and the empty d levels of Pt, excitations within that shell can absorb light far below it.", "The change that spin–orbit coupling makes to the gap is from HSE06 made self-consistent with it.", "Coordinates of k are in the reciprocal axes of the conventional cell."], "structure": {"cell": {"a": 4.458, "b": 10.141, "c": 10.671}, "sites": [["Rb", "4d", 0, 0.2398, 0], ["Pt", "2b", 0.5, 0, 0.2498], ["Br", "2b", 0.5, 0, 0.4782], ["Br", "4e", 0.5, 0.2419, 0.2496], ["Cl", "2b", 0.5, 0, 0.0315]], "relaxed_in": "r²SCAN+rVV10", "starting_structure": "a calculated one from the Open Quantum Materials Database"}, "values": {"band_gap_eV": 2.98, "gap_type": "direct", "valence_top_at": "zone-boundary point k = (0, 0, 1)", "conduction_bottom_at": "zone-boundary point k = (0, 0, 1)", "least_direct_gap_eV": 2.98, "band_gap_with_spin_orbit_eV": 2.75, "least_direct_gap_with_spin_orbit_eV": 2.75}, "ground_state": {"method": "r²SCAN+rVV10", "program": "dft", "energy_above_hull_meV_per_atom": 48, "band_gap_eV": 1.86, "band_gap_with_spin_orbit_eV": 1.6, "magnetic_order": "none"}, "run_times": {"this_property": ["HSE06 single point with band energies (7 atoms, 45 k-points, bands at 6 k-points): 16 s on 16 vCPUs (Intel Xeon).", "HSE06 single point (7 atoms, 16 k-points): 13 s on 16 vCPUs (Intel Xeon).", "HSE06+SOC single point (7 atoms, 16 k-points): 40 s on 16 vCPUs (Intel Xeon).", "Together these used 18 vCPU-minutes."]}}